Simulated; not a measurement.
{"formula": "Sc4SbPTe2", "space_group": "P2/m", "property": "Bader charges", "method": {"name": "r²SCAN, with Bader's analysis of the density", "program": "our DFT code", "known_error": "In our tests on over 100 crystals, our DFT code's and VASP's mean charges of an element differed by 0.01 e in the median, and by about 0.3 e at most, in perchlorates, where our DFT code's match a calculation with all the electrons."}, "notes": ["Sites are numbered by element in the order of the structure's list, and are given only where an element's atoms differ by 0.05 e or more.", "A Bader charge is not an oxidation state: in a salt it's usually smaller, and in an alloy it also counts how the atoms share the space.", "Our own script averages the atoms' charges, and gives any maximum of the density on a bond between two like atoms of a non-metal or metalloid to those atoms.", "Electrons between the atoms, as in an electride, count as an atom's unless the density has a maximum there.", "The values leave out spin–orbit coupling."], "structure": {"cell": {"a": 7.042, "b": 4.026, "c": 7.101, "beta": 109.08}, "sites": [["Sc", "2m", 0.2809, 0, 0.7867], ["Sc", "2n", 0.2636, 0.5, 0.2231], ["Sb", "1a", 0, 0, 0], ["P", "1e", 0.5, 0.5, 0], ["Te", "1f", 0, 0.5, 0.5], ["Te", "1g", 0.5, 0, 0.5]], "relaxed_in": "r²SCAN", "starting_structure": "a calculated one from the Alexandria database"}, "values": {"mean_charges_e": {"Sc": 1.6, "Sb": -1.68, "P": -2.02, "Te": -1.34}, "charges_of_unlike_sites_e": {"Te1": -1.3, "Te2": -1.39}, "mean_basin_volumes_Å3": {"Sc": 12.0, "Sb": 36.6, "P": 30.3, "Te": 37.8}}, "ground_state": {"method": "r²SCAN", "program": "our DFT code", "energy_above_hull_meV_per_atom": 57, "magnetic_order": "none"}, "run_times": {"this_property": ["Our DFT code, r²SCAN single point with Bader charges (8 atoms, 432 k-points): 13 s on 16 vCPUs (Intel Xeon)."]}}